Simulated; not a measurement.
{"formula": "LiCoPaO4", "space_group": "Imma", "property": "effective masses", "method": {"name": "r²SCAN+U without spin–orbit coupling or phonons, as the bare bands' conductivity masses, averaged over each edge's carriers at 300 K", "program": "The DFT code and BoltzTraP2 26.3.1"}, "notes": ["A carrier's mass is the harmonic mean over directions.", "The distance to the next band is the least at one k-point, among the states within 0.1 eV of the edge.", "The moments are held in their order, which a real crystal may have lost at 300 K. Another order, even of nearly the same energy, can halve or double a heavy mass.", "Values are capped at 50 mₑ. A heavier mass is only rough, and the interpolation's noise can make it far too light.", "These masses can depend strongly on the U, and with the same U two codes differed by a quarter in one of our tests. Real carriers in such a crystal may hop as small polarons, which are left out.", "In reality an actinide's 5f bands are much changed by spin–orbit coupling and by correlation, which are left out, so the figures for any edge that is made of them are only a rough guide.", "The remaining notes are on the crystal's structure and ground state.", "Few compounds of Pa have been made, so a missing competing phase is likelier than usual.", "In our tests on oxides, the gap in r²SCAN with a U missed measured ones by 0.5 eV on average, and was about as often too wide as too narrow.", "With spin–orbit coupling a gap in r²SCAN+U is usually too narrow, so it needn't be nearer the real one than the gap without.", "r²SCAN+U can choose the wrong magnetic order, or give one to a crystal that really has none."], "caution": "Some of these results are doubtful; see the notes after them.", "structure": {"cell": {"a": 6.016, "b": 7.115, "c": 8.508}, "sites": [["Li", "4e", 0, 0.25, 0.6228], ["Co", "4c", 0.25, 0.25, 0.25], ["Pa", "4a", 0, 0, 0], ["O", "8h", 0, 0.0398, 0.2445], ["O", "8i", 0.2246, 0.25, 0.9945]], "relaxed_in": "r²SCAN+U (U = 2.3 eV on Co)", "starting_structure": "a calculated one from the Alexandria database"}, "values": {"electron_mass_mₑ": 11, "electron_masses_by_direction_mₑ": {"along b": 4.0, "along a": 33, "along c": "over 50"}, "electron_density_of_states_mass_mₑ": 15, "effective_density_of_conduction_states_at_300_K_per_cm3": 1.5e+21, "distance_to_the_next_conduction_band_of_its_spin_eV": 0.0, "hole_mass_mₑ": 3.1, "hole_masses_by_direction_mₑ": {"along a": 2.0, "along b": 3.5, "along c": 6.2}, "hole_density_of_states_mass_mₑ": 6.9, "effective_density_of_valence_states_at_300_K_per_cm3": 4.5e+20, "distance_to_the_next_valence_band_of_its_spin_eV": 0.0}, "ground_state": {"method": "r²SCAN+U", "program": "dft", "energy_above_hull_meV_per_atom": 115, "magnetic_order": "antiferromagnetic"}, "notes_on_the_results": {"notes": ["Electrons: 4.02 mₑ along b, 32.9 along a and 410 along c, with a harmonic mean of 10.7. Their density-of-states mass, with all bands and valleys, is 15.2 mₑ. At the edge's own wavevector, the next band of its spin lies 0.01 eV higher. Among the states within 0.1 eV of the edge, that vertical distance falls to zero.", "The magnetic cell is twice as large as the crystal's primitive cell. That folds the bands, so the next band can be the same one, brought from another wavevector."], "on_the_method": {"known_error": "We have no test on magnets or on bands as narrow as its electrons' and holes', whose masses depend strongly on the functional and the U, and whose real carriers often hop as small polarons."}}, "run_times": {"this_property": ["r²SCAN+U single point with band energies, 7 runs (28 atoms, 108 k-points, spin-polarised): from 1.7 min (bands at 36 k-points) to 3.6 min (bands at 251 k-points) on 16 vCPUs (Intel Xeon), summing to 19 min.", "BoltzTraP2, band interpolation and Boltzmann transport (28 atoms, 40 bands, 456 irreducible k-points): 13 s on 4 vCPUs (Intel Xeon).", "Together these used 5.1 vCPU-hours."]}}